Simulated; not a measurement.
{"formula": "MgCuAl", "space_group": "Fmmm", "property": "electric field gradients and quadrupole couplings", "method": {"name": "r²SCAN", "program": "dft", "known_error": "In our tests on 74 crystals, 83 quadrupole couplings of various elements lay typically 10% from the measured ones, and within 25% four times in five, though small ones can be far off."}, "notes": ["The gradients are for atoms at rest. Vzz is the tensor's principal value of largest size. A coupling is the size of eQVzz/h, for the isotope's tabulated quadrupole moment Q (Stone, IAEA, INDC(NDS)-0833, 2021)."], "caution": "Some of these results are doubtful; see the notes after them.", "structure": {"cell": {"a": 4.948, "b": 8.373, "c": 9.098}, "sites": [["Mg", "8h", 0, 0.1685, 0], ["Cu", "8f", 0.25, 0.25, 0.25], ["Al", "8i", 0, 0, 0.339]], "relaxed_in": "r²SCAN", "starting_structure": "a calculated one from the Alexandria database"}, "values": {"sites": {"Mg": {"Vzz_1e21_V_per_m2": -1.35, "asymmetry": 0.94, "isotope": "25Mg", "quadrupole_coupling_size_MHz": 6.49, "highest_NQR_line_MHz": 1.73}, "Cu": {"Vzz_1e21_V_per_m2": -3.53, "asymmetry": 0.57, "Vzz_axis": "along a (towards a neighbouring Cu)", "isotope": "63Cu", "quadrupole_coupling_size_MHz": 18.8, "highest_NQR_line_MHz": 9.9}, "Al": {"Vzz_1e21_V_per_m2": -2.06, "asymmetry": 0.52, "isotope": "27Al", "quadrupole_coupling_size_MHz": 7.32, "highest_NQR_line_MHz": 2.09}}}, "ground_state": {"method": "r²SCAN", "program": "dft", "energy_above_hull_meV_per_atom": 68, "magnetic_order": "none"}, "notes_on_the_results": {"notes": ["By Löwdin's projections, Cu's d orbitals hold 9.76 electrons, and dxy + dx²−y² − (dxz + dyz)/2 − dz² is +0.01, with z along the axis of Vzz. These counts move charge from anions to cations, so they compare only between sites with like neighbours, and to about 0.03 electron. A positive imbalance makes Vzz more positive, but uneven p orbitals, which aren't counted, often outweigh it.", "At Mg and Al, a coarser mesh of k-points may change the gradient by up to a quarter, or by 0.04 × 10²¹ V/m² where it is small.", "Where the asymmetry is near 1, Vzz's sign and axis say little.", "The remaining notes are on the crystal's structure and ground state.", "The crystal lies 68 meV per atom above another structure of this formula, one from our own calculations in space group Cmcm."]}, "run_times": {"this_property": ["r²SCAN single point with electric field gradients, 2 runs (6 atoms): 11 s (13×13×13 k-mesh) and 16 s (4,032 k-points) on 16 vCPUs (Intel Xeon).", "r²SCAN single point (6 atoms, 10×10×10 k-mesh): 24 s on 4 vCPUs (Intel Xeon).", "Together these used 8.8 vCPU-minutes."]}}